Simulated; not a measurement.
{"formula": "ScTa2Ru2", "space_group": "Cmcm", "property": "optical response and colour of a metal", "method": {"name": "r²SCAN", "program": "dft", "known_error": "In our tests on 21 metals, its reflectance near 633 nm missed the measured one by 4 percentage points in the median, but by 19 to 28 in copper, TiN and AuAl₂, and in an earlier test by 38 in VN."}, "notes": ["The spectrum is that of independent particles, without local fields or spin–orbit coupling. The free electrons' damping isn't calculated, but taken as 0.1 eV. The transitions between bands are smeared by 0.1 eV, and their lifetimes, which would smooth peaks and dips, are left out.", "A reflectance is a flat surface's at normal incidence, and the colour is that of its mirror reflection in daylight. They and ε are means over polarisations. The film is free-standing and has that mean ε, and the sunlight is AM1.5G. The sphere is far smaller than the wavelength, and a value for a range is a mean over photon energy.", "The lowest plasmon is taken as the first energy at which ε₁ rises through zero with an ε₂ under 2, or under 5 if that zero is sharp. The strongest peak of energy loss can lie far higher. Over 8 eV ε₁ often grazes zero, so the plasmon can be many eV wide, and another zero could have counted. Its energy hasn't been tested against measurement."], "structure": {"cell": {"a": 3.167, "b": 22.969, "c": 4.518}, "sites": [["Sc", "4c", 0, 0.1461, 0.25], ["Ta", "4c", 0, 0.756, 0.25], ["Ta", "4c", 0, 0.9502, 0.25], ["Ru", "4c", 0, 0.3549, 0.25], ["Ru", "4c", 0, 0.5451, 0.25]], "relaxed_in": "r²SCAN", "starting_structure": "a calculated one from the Alexandria database"}, "values": {"unscreened_plasma_energy_of_free_electrons_eV": 3.46, "least_unscreened_plasma_energy_over_polarisations_eV": 2.61, "polarisation_of_plasmon_and_onset": "along c", "lowest_plasmon_eV": 15.62, "interband_onset_eV": null, "reflectance_percent": {"450 nm": 58, "550 nm": 56, "633 nm": 55, "650 nm": 55}, "permittivity_at_633_nm": {"ε1": 12, "ε2": 28}, "interband_ε2": {"0.5 eV": 55, "0.75 eV": 34, "1 eV": 35, "1.25 eV": 31, "1.5 eV": 28, "2 eV": 28, "3 eV": 25, "5 eV": 15}, "colour_CIELAB": {"L*": 80, "a*": 0, "b*": -2, "C*": 2}, "sunlight_absorbed_by_an_opaque_piece_percent": 43, "daylight_through_a_10_nm_film_percent": 14, "width_of_hyperbolic_range_eV": 0.0, "absorption_of_a_small_sphere_in_water_um2_per_um3": {"400 to 700 nm": 8.4, "700 to 1350 nm": 3.7}, "mean_interband_ε2_from_800_to_2500_nm": 35}, "ground_state": {"method": "r²SCAN", "program": "dft", "energy_above_hull_meV_per_atom": 66, "magnetic_order": "none"}, "notes_on_the_results": {"notes": ["The free electrons' plasma energy is 3.46 eV (3.5 along a, 2.6 along b and 4.1 along c). The plasmon is given for light polarised along c, where the crystal conducts best. That polarisation's ε₁ first rises through zero at 0.71 eV, but with an ε₂ of 35 that is too damped to count as a plasmon. The lowest zero that is sharp, or has little loss, is the plasmon at 15.62 eV.", "For light polarised along c, the ε₂ of the transitions between bands is already over 1 at 0.3 eV, the lowest energy that is looked at, so no onset is given. A clear window, in which it stays under 1 just above the plasmon, is looked for only where the plasmon lies under 5 eV.", "At 633 nm, depending on the polarisation, it reflects 56% along a, 53% along b and 56% along c, a contrast of 3 points.", "The absorption of a small sphere of it in water has no strong, clear peak between 0.5 and 5 eV, but rises to 36 μm² per μm³ by 5 eV. The sphere's plasmon needs ε₁ near −3.5 and a small ε₂.", "From 3.61 eV to 4.16 eV, ε₁ is negative for one polarisation and positive for another, and that is the widest of several such stretches. But to count as hyperbolic it has to be larger in size than ε₂ in both, and no such range is 0.05 eV wide. Within that stretch it comes nearest at 3.96 eV, where ε is −2.1 + 17i along a, 1.7 + 18i along b and −0.77 + 17i along c."]}, "run_times": {"this_property": ["r²SCAN single point with independent-particle optics (10 atoms, 450 k-points, 225-point k-mesh for the optics, 170 bands, k·p interpolation between the k-points): 4.2 min on 4 vCPUs (AMD EPYC)."]}}